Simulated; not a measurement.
{"formula": "Pt3Au5", "space_group": "Cmmm", "property": "optical response and colour of a metal", "method": {"name": "r²SCAN", "program": "dft", "known_error": "In our tests on 21 metals, its reflectance near 633 nm missed the measured one by 4 percentage points in the median, but by 19 to 28 in copper, TiN and AuAl₂, and in an earlier test by 38 in VN."}, "notes": ["The spectrum is that of independent particles, without local fields or spin–orbit coupling. The free electrons' damping isn't calculated, but taken as 0.1 eV. The transitions between bands are smeared by 0.1 eV, and their lifetimes, which would smooth peaks and dips, are left out.", "A reflectance is a flat surface's at normal incidence, and the colour is that of its mirror reflection in daylight. They and ε are means over polarisations. The film is free-standing and has that mean ε, and the sunlight is AM1.5G. The sphere is far smaller than the wavelength, and a value for a range is a mean over photon energy.", "r²SCAN puts the filled d bands of Au too high, so any transitions from them begin too low, in a true metal by some tenths of an eV.", "The lowest plasmon is taken as the first energy at which ε₁ rises through zero with an ε₂ under 2, or under 5 if that zero is sharp."], "structure": {"cell": {"a": 8.179, "b": 8.069, "c": 4.023}, "sites": [["Pt", "2a", 0, 0, 0], ["Pt", "4j", 0, 0.2449, 0.5], ["Au", "2b", 0.5, 0, 0], ["Au", "4e", 0.25, 0.25, 0], ["Au", "4h", 0.2498, 0, 0.5]], "relaxed_in": "r²SCAN", "starting_structure": "a guess, made by putting other elements into a known structure and scaling its cell"}, "values": {"unscreened_plasma_energy_of_free_electrons_eV": 6.47, "least_unscreened_plasma_energy_over_polarisations_eV": 6.19, "polarisation_of_plasmon_and_onset": "none, as they are those of the mean ε", "lowest_plasmon_eV": null, "interband_onset_eV": null, "reflectance_percent": {"450 nm": 55, "550 nm": 59, "633 nm": 63, "650 nm": 64}, "permittivity_at_633_nm": {"ε1": -8.8, "ε2": 17}, "interband_ε2": {"0.5 eV": 47, "0.75 eV": 33, "1 eV": 27, "1.25 eV": 24, "1.5 eV": 21, "2 eV": 17, "3 eV": 11, "5 eV": 5.2}, "plasmonic_quality_−ε1/ε2_at_633_nm": 0.5, "colour_CIELAB": {"L*": 82, "a*": 2, "b*": 4, "C*": 5}, "sunlight_absorbed_by_an_opaque_piece_percent": 32, "daylight_through_a_10_nm_film_percent": 27, "width_of_hyperbolic_range_eV": 0.0, "absorption_of_a_small_sphere_in_water_um2_per_um3": {"400 to 700 nm": 19, "700 to 1350 nm": 4.5}, "mean_interband_ε2_from_800_to_2500_nm": 29}, "ground_state": {"method": "r²SCAN", "program": "dft", "energy_above_hull_meV_per_atom": 53, "magnetic_order": "none"}, "notes_on_the_results": {"notes": ["The free electrons' plasma energy is 6.47 eV (6.2 along a, 6.3 along b and 6.9 along c). The mean ε₁ first rises through zero at 5.19 eV, but with an ε₂ of 5.1 that is too damped to count as a plasmon. The mean ε has no plasmon up to 24 eV.", "The mean ε₂ of the transitions between bands is already over 1 at 0.3 eV, the lowest energy that is looked at, so no onset is given.", "At 633 nm, depending on the polarisation, it reflects 62% along a, 64% along b and 64% along c, a contrast of 2 points.", "The absorption of a small sphere of it in water has no strong, clear peak between 0.5 and 5 eV, but rises to 74 μm² per μm³ by 5 eV. The sphere's plasmon needs ε₁ near −3.5 and a small ε₂.", "From 5.08 eV to 5.30 eV, ε₁ is negative for one polarisation and positive for another. But to count as hyperbolic it has to be larger in size than ε₂ in both, and no such range is 0.05 eV wide. Within that stretch it comes nearest at 5.18 eV, where ε is 0.15 + 5.1i along a, −0.15 + 5.2i along b and −0.02 + 5.0i along c."]}, "run_times": {"this_property": ["r²SCAN single point with independent-particle optics (8 atoms, 448 k-points, 112-point k-mesh for the optics, 131 bands, k·p interpolation between the k-points): 98 s on 4 vCPUs (AMD EPYC)."]}}